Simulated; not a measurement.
{"formula": "Y3Ru2Pd", "space_group": "P4/mmm", "property": "relaxed structure and formation energy", "method": {"name": "r²SCAN", "program": "dft", "known_error": "On alloys and other crystals with few anions or none in our tests, it missed measured formation enthalpies by 0.05 eV per atom and volumes by 1.5% on average. Its competing phases and elements may have used one too. Put on one zero, their energies agreed within 0.13 meV per atom in nine of ten, but about one magnetic run in fifty ended in another state."}, "notes": ["A learned potential took the relaxation's first steps, and DFT finished it. No distortion of lower symmetry was looked for, except any that an order of spins or orbitals brings, so the crystal may be unstable against one.", "The hull is built from a list of measured and predicted phases of these elements, in the same method. Most of those were relaxed by a learned potential and then loosely by DFT, which in a few left the potential's cell as it was.", "In our tests the cohesive energies of 22 transition metals missed by 0.4 eV per atom on average, and a compound carries its elements' errors in proportion.", "The states at the Fermi level are averaged over about 0.1 eV.", "A label such as Y1 counts that element's sites, in the structure's order.", "Our list of phases has no other structure of this formula, so none was compared."], "values": {"formation_energy_eV_per_atom": -0.55, "energy_above_hull_meV_per_atom": 2, "cohesive_energy_eV_per_atom": 5.39, "band_gap_eV": 0.0, "states_at_fermi_level_per_eV_per_atom": 0.38, "unenhanced_sommerfeld_coefficient_mJ_per_K2_per_mol_of_atoms": 0.9, "density_g_per_cm3": 7.92, "volume_Å3_per_atom": 20.11, "magnetic_order": "none", "dimensions_of_bonding": 3, "is_polar": false, "nearest_neighbours_Å": {"Y–Ru": 2.91, "Y–Pd": 3.02}, "neighbours": {"Y1": "8 Ru at 2.98 Å and 6 Y (2 at 3.32 and 4 at 3.44 Å)", "Y2": "4 Ru at 2.91 Å, 4 Pd at 3.02 Å and 6 Y (1 at 3.32, 4 at 3.44 and 1 at 3.57 Å)", "Ru": "8 Y (4 at 2.91 and 4 at 2.98 Å), 1 Pd at 3.38 Å and 5 Ru (4 at 3.44 and 1 at 3.46 Å)", "Pd": "8 Y at 3.02 Å, 2 Ru at 3.38 Å and 4 Pd at 3.44 Å"}, "lowest_mixture_of_other_formulas": [{"formula": "Y2RuPd", "space_group": "P4/mmm", "share_of_atoms": 0.667, "formation_energy_eV_per_atom": -0.666, "structure_is_from": "OQMD"}, {"formula": "Y3Ru2", "space_group": "I4/mmm", "share_of_atoms": 0.208, "formation_energy_eV_per_atom": -0.331, "structure_is_by_analogy": true}, {"formula": "YRu2", "space_group": "P6_3/mmc", "share_of_atoms": 0.125, "formation_energy_eV_per_atom": -0.314, "structure_is_from": "the Materials Project"}], "energy_above_that_mixture_meV_per_atom": 2}, "structure": {"cell": {"a": 3.438, "c": 10.208}, "sites": [["Y", "1a", 0, 0, 0], ["Y", "2g", 0, 0, 0.3252], ["Ru", "2h", 0.5, 0.5, 0.1692], ["Pd", "1d", 0.5, 0.5, 0.5]], "relaxed_in": "r²SCAN", "before_relaxation": {"source": "a calculated one from the Open Quantum Materials Database", "space_group": "P4/mmm", "cell": {"a": 3.454, "c": 10.259}, "sites": [["Y", "1a", 0, 0, 0], ["Y", "2g", 0, 0, 0.3253], ["Ru", "2h", 0.5, 0.5, 0.1695], ["Pd", "1d", 0.5, 0.5, 0.5]]}}, "notes_on_the_results": {"notes": ["The formation energy is relative to hcp Y (ferromagnetic in r²SCAN, unlike the real metal; the moments lower it by about 40 meV per atom), hcp Ru and fcc Pd (ferromagnetic in r²SCAN, unlike the real metal; the moments lower it by about 10 meV per atom).", "The relaxed crystal is itself among the listed phases, one from OQMD.", "No lower state came from starting with parallel spins."]}, "run_times": {"relaxation_and_ground_state": ["The learned potential PET-MAD, first guess at the structure, which DFT may not use (6 atoms): 12 s on 4 vCPUs (Intel Xeon).", "r²SCAN single point, 5 runs (6 atoms): from 5 s (256 k-points, light settings) to 15 s (726 k-points) on 4 vCPUs, summing to 40 s.", "r²SCAN relaxation, 2 runs (6 atoms): 10 s (324 k-points, 5 steps) and 53 s (726 k-points, 4 steps) on 4 vCPUs.", "r²SCAN single point with band energies (6 atoms, 384 k-points, bands at 196 k-points): 9 s on 4 vCPUs (AMD EPYC 9R45).", "Together these used 8.3 vCPU-minutes."]}}